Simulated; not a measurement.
{"formula": "Cs3Ac3PuS8", "space_group": "R-3m", "property": "magnetic ground state among collinear orders", "method": {"name": "r²SCAN+rVV10", "program": "dft", "known_error": "On compounds of Ce, Yb and the actinides in our tests, it told rightly whether a magnet has a net moment or is an antiferromagnet in 29 of 41, and gave moments to 30 of 43 that have no magnetic order."}, "notes": ["The moments are spins alone, and a site's is that within a sphere whose radius is about 0.4 of its atom's shortest bond.", "A label such as S2 counts that element's sites, in the structure's order.", "The values with spin–orbit coupling rest on a further run, with no atom moved and the spins started along c. All the others leave it out. A small change in an actinide's spin doesn't show that the coupling matters little.", "A partly filled 5f shell has several states in r²SCAN, and a calculation can end in one that is up to 0.1 eV per atom above the lowest, with another gap and another ranking of the magnetic orders.", "The moments on plutonium are the spins alone, without the orbital moment, which opposes the spin and is usually as large or larger. The real moments on plutonium, and their order, may be quite different, or they may vanish. With five 5f electrons plutonium's real moment is about 1 μB at most, and with six it is zero, so a larger spin here doesn't mean a larger real moment.", "r²SCAN puts the filled 5f levels of plutonium too high and the empty ones too low, so the real gap may be much wider than r²SCAN's.", "With spin–orbit coupling a gap in r²SCAN+rVV10 is usually too narrow, so it needn't be nearer the real one than the gap without."], "caution": "Some of these results are doubtful; see the notes after them.", "structure": {"cell": {"a": 8.708, "c": 24.396}, "sites": [["Cs", "9d", 0.5, 0, 0.5], ["Ac", "9e", 0.5, 0, 0], ["Pu", "3a", 0, 0, 0], ["S", "6c", 0, 0, 0.2684], ["S", "18h", 0.153, 0.847, 0.0601]], "relaxed_in": "r²SCAN+rVV10", "starting_structure": "a calculated one from the Alexandria database"}, "values": {"magnetic_order": "ferromagnetic", "kind_of_order_is_decided_in_this_method": false, "net_moment_μB_per_formula_unit": 4.0, "magnetisation_T": 0.087, "site_moments_μB": {"Pu": 4.03, "S2": -0.04}, "with_spin_orbit": {"sizes_of_spin_moments_μB": {"Pu": 3.81}, "net_spin_moment_μB_per_formula_unit": 3.86}, "without_it_on_the_same_k_points": {"sizes_of_spin_moments_μB": {"Pu": 4.03}, "net_spin_moment_μB_per_formula_unit": 4.0}, "list_of_orders_from_another_structure_or_filling": [{"order": "spins opposed in 2/3 of the Pu–Pu pairs at 8.73 Å and 2/3 at 9.54 Å", "energy_meV_per_magnetic_atom": -63}, {"order": "spins opposed in 2/3 of the Pu–Pu pairs at 8.73 Å and 1/3 at 9.54 Å", "energy_meV_per_magnetic_atom": -63}, {"order": "spins opposed in none of the Pu–Pu pairs at 8.73 Å and all at 9.54 Å", "energy_meV_per_magnetic_atom": -0.2}, {"order": "parallel spins", "energy_meV_per_magnetic_atom": 0}]}, "ground_state": {"method": "r²SCAN+rVV10", "program": "dft", "energy_above_hull_meV_per_atom": 43}, "notes_on_the_results": {"notes": ["By their coarse meshes of k-points, the list's energies can be several meV off.", "The magnetic order is undecided, since the lowest states are too close to rank with confidence. One of them has opposed spins and no net moment, and the values are for another.", "This is the lowest state found from four collinear starts. The list's distances and energies, per Pu, are from rougher runs with fewer k-points, on the structure to which parallel spins first relaxed. With the two compared states relaxed and with the full k-points, the best other state lies 0.4 meV per Pu higher. The gap depends on the order: in r²SCAN+rVV10 and on the same k-points, another state, with opposed spins and no net moment, has a gap that is 0.08 eV wider.", "Parallel spins gain 71 meV per Pu by a distortion that changes the crystal's symmetry, to which an opposed order led, and the comparison allows for that. Much of that gain may come from another filling of the f orbitals, and not from the atoms' moves.", "The list is from before parallel spins gained 71 meV per Pu, so its differences hold much of that gain, and aren't couplings of the spins.", "A run with spin–orbit coupling can settle in several states, so it was started both afresh and from the saved density of a run without the coupling. The start from the density gives the values with the coupling, since it ended 39 meV per Pu atom below the fresh start, which had a gap of 1.01 eV. These starts can't rule out a still lower state. Each run that read the density was on the DFT code, and its time includes a repeat of the run that saved it."]}}